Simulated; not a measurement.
{"formula": "Co", "space_group": "Fm-3m", "property": "surface energy and work function", "of": {"face": "(1 1 0)", "termination": "half a plane of Co, with Co at 1.24 Å beneath it as cut"}, "method": {"name": "r²SCAN on a slab", "program": "dft", "known_error": "In our r²SCAN tests on four faces of Fe and Ni, work functions were 0.25 to 1.0 eV too low, and Fe's mean surface energy matched measurement; other magnets' are untested."}, "notes": ["The slab was started in the crystal's magnetic order, and no other was tried at the face.", "The surface stress is rough: in our test on one face of a metal, it went from 0.8 to 1.9 N/m with the mesh and the thickness.", "The moments are sizes, for each element's outermost atoms, however deep those lie. Each is within a sphere whose radius is about 0.4 of its atom's shortest bond, so a change in that bond at the face changes the value by that alone.", "The cut leaves half of one plane on each side, and a face that ends in a whole plane can have very different values.", "The cut breaks 68.7 Co–Co (2.48 Å) bonds per nm², for the two new faces together.", "The slab is bare and stoichiometric. A learned potential (PET-OMat) chose its cut and starting positions, from which r²SCAN relaxed it. A reconstruction may have been missed, and no other thickness was tried.", "The remaining notes are on the crystal's structure and ground state.", "A real form can lie above another if it is made at high pressure or temperature. DFT can also misrank two forms, as r²SCAN puts rutile above anatase, and hcp Co above bcc.", "r²SCAN can give a metal moments that are too large, or that the real one lacks, and can choose the wrong order."], "values": {"surface_energy_J_per_m2": 2.83, "work_function_eV": 4.61, "tensile_surface_stress_averaged_over_directions_N_per_m": 2.2, "outer_atoms_move_out_from_slab_middle_A": {"Co": -0.2}, "moment_within_spheres_of_topmost_atoms_μB": {"Co": 2.04}, "their_moment_within_spheres_in_the_crystal_μB": {"Co": 1.95}}, "measured": ["Measured on Co (Fm-3m): mean surface energy 2.282 J/m² (high temperature, near melting point).", "Measured on Co (fcc, Fm-3m): work function 5 eV."], "structure": {"cell": {"a": 3.513}, "sites": [["Co", "4a", 0, 0, 0]], "relaxed_in": "r²SCAN", "starting_structure": "a measured one from the Crystallography Open Database", "slab": {"atoms": 26, "thickness_A": 16.1, "surface_cell": {"a": 2.48, "b": 7.03, "gamma": 90.0}}}, "ground_state": {"method": "r²SCAN", "program": "dft", "energy_above_hull_meV_per_atom": 6, "magnetic_order": "ferromagnetic"}, "notes_on_the_results": {"notes": ["Another cut of this face gives 2.75 J/m².", "The remaining notes are on the crystal's structure and ground state.", "The crystal lies 6 meV per atom above another structure of this formula, one from the Materials Project in space group Im-3m."]}, "run_times": {"this_property": ["The learned potential PET-OMat, screening and relaxations of candidate slabs, 3 runs (at most 96 atoms): from 17 s (1 face) to 25 s (7 faces) on 16 vCPUs (AMD EPYC), summing to 64 s.", "r²SCAN relaxation in a fixed cell, 4 runs (spin-polarised, cell with vacuum): from 51 s (8 atoms, 225 k-points, 4 steps) to 10 min (26 atoms, 90 k-points, 4 steps) on 16 vCPUs, summing to 13 min.", "r²SCAN single point, 5 runs (spin-polarised): from 29 s (1 atom, 15,488 k-points) to 3.5 min (9 atoms, 484 k-points, cell with vacuum) on 4 vCPUs, summing to 9.9 min.", "r²SCAN single point, 3 runs (spin-polarised): from 70 s (2 atoms, 9,328 k-points) to 3.0 min (26 atoms, 176 k-points, cell with vacuum) on 16 vCPUs, summing to 6.2 min.", "Together these used 6.0 vCPU-hours.", "These runs were for 4 cuts of its faces together."]}}